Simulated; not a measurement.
{"formula": "MnFe2Ru", "space_group": "F-43m", "property": "orbital make-up of the electronic states", "method": {"name": "r²SCAN, with Löwdin's projections of the states", "program": "our DFT code", "known_error": "In our tests on 61 crystals, our DFT code and VASP agreed within 0.05 eV on a centre and 1 point on a share nine times in ten, but another choice of orbitals often changes a share by 10 to 60% of itself, and typically moves a centre by 0.1 eV, or by 0.3 for an early metal's d and 0.7 for a metal's p."}, "notes": ["Our DFT code projects the states on free atoms' orbitals, made orthogonal by Löwdin's method, and our own script averages over energy, so counts and shares are approximate.", "A shell's centre is the mean energy of the middle 80% of its filled states, over all its element's atoms, and its marks are the means around their 10% and 90% points. Its count includes its share of the bonds, so a formally empty shell has one too.", "Energies are from the Fermi level, and states are counted down to −12 eV. A shell may have gaps between its marks, so its centre is a mean and needn't be a level. Weight in a distant band can pull a mark far out, and the centre too.", "Densities of states are of both spins, and are converged to about 5%, except beside narrow peaks and in dips. Those at the Fermi level are averaged over about 0.1 eV, so beside a steep edge they take in its tail.", "The rest of the states lies in shells that aren't named, such as most elements' outer s, or in no orbital, as between the atoms. Most metals' empty p shells aren't projected on, so their neighbours' counts and shares take in part of that weight.", "The remaining notes are on the crystal's structure and ground state.", "r²SCAN puts the magnetic metals Cr, Fe and Co too low in energy beside many of their compounds, so one that has been made can seem unstable, most of all where that element is among its competing phases.", "r²SCAN can give a metal moments that are too large, or that the real one lacks, and can choose the wrong order."], "caution": "The crystal's structure or ground state is in some doubt; see the notes after the results.", "values": {"filled_shells": {"Mn 3d": {"electrons_per_atom": 5.6, "centre_eV": -2.6, "lower_mark_eV": -4.7, "upper_mark_eV": -0.8}, "Fe 3d": {"electrons_per_atom": 6.6, "centre_eV": -2.85, "lower_mark_eV": -4.9, "upper_mark_eV": -0.7}, "Ru 4d": {"electrons_per_atom": 7.5, "centre_eV": -2.84, "lower_mark_eV": -4.9, "upper_mark_eV": -0.9}}, "states_at_the_fermi_level_per_eV_per_atom": 0.71, "mean_states_per_eV_per_atom_in_ranges_from_the_fermi_level": {"−1.5 to 0 eV": 1.16, "−0.3 to 0 eV": 0.68, "0 to 0.3 eV": 0.66, "0 to 1.5 eV": 0.88}, "shares_at_the_fermi_level_percent": {"Fe 3d": 41, "Ru 4d": 22, "Mn 3d": 19, "the rest": 18}, "states_at_the_fermi_level_per_eV_per_atom_of_its_element": {"Mn 3d": 0.53, "Fe 3d": 0.59, "Ru 4d": 0.62}}, "structure": {"cell": {"a": 5.903}, "sites": [["Mn", "4a", 0, 0, 0], ["Fe", "4b", 0.5, 0.5, 0.5], ["Fe", "4c", 0.25, 0.25, 0.25], ["Ru", "4d", 0.75, 0.75, 0.75]], "relaxed_in": "r²SCAN", "starting_structure": "a calculated one from the Alexandria database"}, "ground_state": {"method": "r²SCAN", "program": "our DFT code", "energy_above_hull_meV_per_atom": 120, "magnetic_order": "antiferromagnetic"}, "notes_on_the_results": {"notes": ["Within 1.5 eV of the Fermi level the density of states, per eV and atom and averaged over about 0.1 eV, is highest (1.57) at −1.40 eV. Within 1.5 eV of the Fermi level it is lowest (0.59) at +0.90 eV.", "The remaining notes are on the crystal's structure and ground state.", "The crystal's relaxation moved far from the starting structure.", "The crystal's relaxation began in space group I-4m2 with 4 atoms in the primitive cell, and ended within 0.03 Å of the higher symmetry of space group F-43m.", "In its magnetic order, a distortion strains the crystal by up to 1.5% and shifts atoms by up to 0.03 Å, which is averaged out in the structure that is given."]}, "run_times": {"this_property": ["Our DFT code, r²SCAN single point with density of states (8 atoms, 500 k-points, 3,610-point k-mesh for the density of states, spin-polarised): 2.6 min on 16 vCPUs (Intel Xeon)."]}}